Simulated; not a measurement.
{"formula": "Gd2Bi2O7", "space_group": "Fd-3m", "property": "Mössbauer parameters", "of": {"nucleus": "155Gd"}, "method": {"name": "r²SCAN", "program": "dft", "known_error": "In our tests its isomer shifts missed 17 measured ones by 0.02 mm/s on average, of a range of 0.7."}, "notes": ["The parameters are for atoms at rest. Velocities are for the γ ray of 86.5 keV. The coupling is eQVzz, for the ground level's tabulated quadrupole moment Q of +1270 mb (Stone, IAEA, INDC(NDS)-0833, 2021).", "The isomer shift is against a source in SmPd₃, from the density at the nucleus by a straight line that is fitted to the measured shifts of 17 sites. Thirteen of those sites are in closely related silicides, and none is in an oxide. In our tests on three metals, Vzz was 0.4 to 1.6 times the measured one.", "Spin–orbit coupling is left out, which can move the gradients at and beside Gd and Bi. In our tests it moved some heavy elements' by next to nothing, and Bi's in Bi₂Se₃ by over half.", "The gradients are those of the magnetic state, whose order, uneven filling of the orbitals or slight distortion can give a site a gradient or an asymmetry that the structure's symmetry forbids.", "The remaining notes are on the crystal's structure and ground state.", "Without a U, r²SCAN can turn an insulating oxide or halide with moments into a metal.", "r²SCAN can choose the wrong magnetic order in a metal."], "caution": "The crystal's structure or ground state is in some doubt; see the notes after the results.", "values": {"sites": {"Gd": {"isomer_shift_mm_per_s": 0.59, "quadrupole_coupling_mm_per_s": -5.43, "Vzz_1e21_V_per_m2": -12.3, "asymmetry": 0, "Vzz_axis": "along ⟨111⟩ (towards a neighbouring O)"}}}, "structure": {"origin_choice": 2, "cell": {"a": 10.904}, "sites": [["Gd", "16c", 0, 0, 0], ["Bi", "16d", 0.5, 0.5, 0.5], ["O", "8a", 0.125, 0.125, 0.125], ["O", "48f", 0.4009, 0.125, 0.125]], "relaxed_in": "r²SCAN", "starting_structure": "a guess, made by putting other elements into another crystal's structure, and relaxing or resizing it with learned potentials"}, "ground_state": {"method": "r²SCAN", "program": "dft", "energy_above_hull_meV_per_atom": 117, "magnetic_order": "ferromagnetic", "kind_of_order_is_decided_in_this_method": false}, "notes_on_the_results": {"notes": ["No hyperfine field is given, since in our tests at Eu and Gd its contact part was 3 to 8 times the whole measured field.", "The remaining notes are on the crystal's structure and ground state.", "The magnetic order is undecided, since the lowest states are too close to rank with confidence."]}, "run_times": {"this_property": ["r²SCAN single point with electric field gradients, 2 runs (22 atoms, spin-polarised): 38 s (7×7×7 k-mesh) and 48 s (9×9×9 k-mesh) on 16 vCPUs (AMD EPYC)."]}}